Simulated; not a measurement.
{"molecule": "InMe(NH3)", "what": "The cross section and rate for the ionisation of ammine(methyl)indium by electrons, with its polarisability, in the gas", "formula": "CH6InN", "ligands": {"Me": "methyl", "NH3": "ammine"}, "about": "Each species is calculated as one molecule in vacuum, in its lowest form found. Molecules are chosen to fill series, and some have never been made.", "series": ["The ions of MMe(NH3), in the gas", "The ions of In(NH3)X, in the gas", "The ions of InMeL (L neutral), in the gas", "The ions of InMeₙ(NH3), in the gas"], "method": {"structure": "The lowest form found of the neutral, a singlet, from starts that the learned potential OrbMol-v2 proposed. It was relaxed in ωB97X-D3(BJ), in PySCF.", "cross_section": "The binary-encounter-Bethe (BEB) model of Kim and Rudd (Phys. Rev. A 50, 3954), a formula with no fitted constant, on the binding and kinetic energies of Hartree–Fock orbitals from PySCF 2.15.1. Those are in def2-TZVP. The level with the largest share (98%) of the orbital that ωB97X-D3(BJ)'s ion lacks is moved to ωB97M-V's vertical ionisation energy, as is any that lies above that, and the others keep Hartree–Fock's energies, which are often too deep. The rates depend strongly on those levels, so they're rougher than the peak. It's the total over all the ions that a collision gives, but leaves out excitation followed by autoionisation. Orbitals of like energies are listed together. Atoms beyond Ne have that basis uncontracted, and SBKJC core potentials, after Huo and Kim (Chem. Phys. Lett. 319, 576). Ionisation from those cores is left out.", "on_G₀W₀'s_levels": "The same sum, on ωB97X-D3(BJ)'s orbitals in that basis, with their binding energies from PySCF's G₀W₀ (density-fitted, by analytic continuation), and with no level moved. Each estimates a band of the photoelectron spectrum, without spin–orbit coupling, though beyond about 20 eV a real band often breaks up into satellites. Levels that DFT puts deeper than 40 eV only keep DFT's energies, and are marked so. A level's make-up is Löwdin's, in the free atoms' orbitals.", "dipole_and_polarisability": "ωB97M-V without its VV10 term, in PySCF, with all electrons in x2c-TZVPPall and diffuse functions. The polarisability is the electronic part alone, from the dipole in small static fields."}, "checks_against_measurements": ["On 13 measured peak cross sections of main-group molecules (etchants, CO2 and halides of Si, Ga, Ge and Sn), BEB on Hartree–Fock's levels is off by a mean of 1.54 Å² (20.6%), and it misses the limits that were set beforehand (20% in values, 50% in their differences, and 85% of those with the right sign). Its mean signed error is -9.8%, and its largest is 3.71 Å². Its differences between related molecules are 38% off, and 10 of the 11 that are clearly not zero have the right sign. On those 13, BEB on G₀W₀'s levels is off by 22.7%, and misses the limits too. On 7 more (alcohols, oxides of nitrogen and C2H2), which are too few to judge, the two are off by 12.5% and 20.6%, or 16.1% and 19.5% with a rough value for SiMe4.", "The rates, and the cross sections away from the peak, aren't checked.", "On 240 measured photoelectron bands up to 20 eV, of 50 small closed-shell molecules with no metal (matched in order), G₀W₀ is off by a mean of 0.24 eV (1.6%) and at most 1.0 eV, which passes the limit of 3% that was set beforehand. On 58 measured first bands of closed shells, many with heavy atoms, G₀W₀ is off by a mean of 0.15 eV (1.3%) and at most 0.5 eV, which passes the limit of 3% that was set beforehand. Radicals' aren't checked.", "On 16 measured polarisabilities (of hydrides, halides, three metallocenes and OsO4), ωB97M-V is off by a mean of 0.31 Å³ (3.6%), which passes the limit of 6% that was set beforehand, as do its trends. It had no case like this one, so this counts as unchecked."], "vertical_ionisation_energy_eV": {"ωB97M-V": 6.83, "PBE0-D3(BJ)": 6.71, "r²SCAN-D4": 6.68, "B2GP-PLYP-D3(BJ)": 6.79, "CCSD(T)": 6.89}, "Hartree–Fock_orbitals_[binding_eV,kinetic_eV,electrons]": [[6.6, 20.8, 2, "moved to the ionisation energy"], [10.9, 29.2, 2], [13.5, 30.1, 2], [13.8, 25.0, 2], [14.0, 30.7, 2], [18.3, 35.9, 4], [23.7, 39.3, 2], [26.5, 121.1, 10], [32.3, 49.0, 2], [95.9, 89.6, 6], [143.2, 59.8, 2], [303.8, 436.0, 2], [424.1, 601.9, 2]], "BEB_cross_section_Å²": {"8 eV": 0.505, "10 eV": 1.33, "12 eV": 2.13, "15 eV": 3.44, "20 eV": 5.62, "30 eV": 8.51, "50 eV": 10.8, "70 eV": 11.2, "100 eV": 10.8, "200 eV": 8.54, "500 eV": 5.1, "1000 eV": 3.13}, "its_peak": {"eV": 68, "Å²": 11.2}, "BEB_rate_coefficient_for_Maxwellian_electrons_m³_per_s": {"kT = 2 eV": {"value": 1.4e-15, "with_the_methods'_highest_and_lowest_ionisation_energies": [1.4e-15, 1.6e-15]}, "kT = 3 eV": {"value": 6.4e-15, "with_the_methods'_highest_and_lowest_ionisation_energies": [6.2e-15, 6.9e-15]}, "kT = 5 eV": {"value": 2.6e-14, "with_the_methods'_highest_and_lowest_ionisation_energies": [2.6e-14, 2.7e-14]}, "kT = 10 eV": {"value": 9.8e-14, "with_the_methods'_highest_and_lowest_ionisation_energies": [9.7e-14, 1e-13]}}, "on_G₀W₀'s_levels": {"G₀W₀_levels_[binding_eV,kinetic_eV,electrons,make-up]": [[6.8, 24.0, 2, "33% In 5s, 31% C 2p"], [10.4, 34.0, 2, "31% N 2p, 30% C 2p"], [12.6, 27.7, 2, "41% C 2p, 25% H 1s"], [12.9, 25.6, 2, "57% C 2p, 39% H 1s"], [12.9, 29.5, 2, "37% N 2p, 29% C 2p"], [17.4, 36.7, 4, "65% N 2p, 32% H 1s"], [20.7, 44.6, 2, "43% C 2s, 37% H 1s"], [23.1, 118.7, 10, "97% In 4d"], [28.5, 49.8, 2, "60% N 2s, 36% H 1s"], [83.6, 89.9, 6, "100% In 4p", "DFT's"], [126.8, 60.5, 2, "100% In 4s", "DFT's"], [277.8, 435.5, 2, "99% C 1s", "DFT's"], [392.7, 601.4, 2, "100% N 1s", "DFT's"]], "BEB_cross_section_Å²": {"8 eV": 0.471, "10 eV": 1.24, "12 eV": 2.06, "15 eV": 3.62, "20 eV": 5.98, "30 eV": 9.27, "50 eV": 11.8, "70 eV": 12.2, "100 eV": 11.7, "200 eV": 9.34, "500 eV": 5.58, "1000 eV": 3.42}, "its_peak": {"eV": 68, "Å²": 12.2}, "BEB_rate_coefficient_for_Maxwellian_electrons_m³_per_s": {"kT = 2 eV": 1.4e-15, "kT = 3 eV": 6.4e-15, "kT = 5 eV": 2.7e-14, "kT = 10 eV": 1e-13}, "agreement": "Its first level, at 6.82 eV, is within 1% of ωB97M-V's vertical ionisation energy without its spin–orbit shift. Its peak is 9% above that on Hartree–Fock's levels, and its rate at kT = 3 eV is within 1% of theirs."}, "in_ωB97M-V": {"dipole_moment_D": 3.49, "mean_polarisability_Å³": 12.7}, "atoms_in_ωB97X-D3(BJ)_Å": "In 0.000 0.000 0.000; C -0.828 1.800 -1.061; H -0.901 1.652 -2.143; H -0.200 2.685 -0.893; H -1.835 2.041 -0.697; N -0.241 1.723 2.086; H 0.491 2.421 2.016; H -1.125 2.199 1.945; H -0.224 1.342 3.024", "run_times": ["ωB97X-D3(BJ) relaxations of a neutral species, with its vibrations, and its single points in four functionals and with spin–orbit coupling, and its ions at that structure, its Hartree–Fock orbitals and its dipole in small fields, in PySCF (9 atoms): 401 s on 4 vCPUs (AMD EPYC).", "ωB97X-D3(BJ) single points of a neutral and its cation, with the neutral's Hartree–Fock orbitals and G0W0 levels, in PySCF (9 atoms): 29 s on 4 vCPUs (Intel Xeon)."]}